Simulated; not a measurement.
{"formula": "KCu2NbSe4", "space_group": "Ama2", "property": "electric field gradients and quadrupole couplings", "method": {"name": "r²SCAN+rVV10", "program": "dft", "known_error": "In our tests on 74 crystals, 83 quadrupole couplings of various elements lay typically 10% from the measured ones, and within 25% four times in five, though small ones can be far off."}, "notes": ["The gradients are for atoms at rest. Vzz is the tensor's principal value of largest size. A coupling is the size of eQVzz/h, for the isotope's tabulated quadrupole moment Q (Stone, IAEA, INDC(NDS)-0833, 2021). A site's number counts its element's sites in the structure's order.", "The remaining notes are on the crystal's structure and ground state.", "r²SCAN+rVV10 puts Cu's and Ag's filled d levels too high, so such a compound's gap is typically 0.6 to 1.1 eV too narrow, and can close."], "caution": "Some of these results are doubtful; see the notes after them.", "structure": {"cell": {"a": 7.62, "b": 18.814, "c": 5.639}, "sites": [["K", "4b", 0.25, 0.1822, 0], ["Cu", "4a", 0, 0, 0.2634], ["Cu", "4b", 0.25, 0.3929, 0.2453], ["Nb", "4b", 0.25, 0.3895, 0.7454], ["Se", "4b", 0.25, 0.2868, 0.4904], ["Se", "4b", 0.25, 0.4972, 0.4972], ["Se", "8c", 0.0089, 0.1076, 0.4964]], "relaxed_in": "r²SCAN+rVV10", "starting_structure": "a measured one from the Crystallography Open Database"}, "values": {"sites": {"K": {"Vzz_1e21_V_per_m2": -0.57, "asymmetry": 0.15, "isotope": "39K", "quadrupole_coupling_size_MHz": 0.827, "highest_NQR_line_MHz": 0.415}, "Cu1": {"Vzz_1e21_V_per_m2": -1.32, "asymmetry": 0.99, "isotope": "63Cu", "quadrupole_coupling_size_MHz": 7.03, "highest_NQR_line_MHz": 4.05}, "Cu2": {"Vzz_1e21_V_per_m2": -1.76, "asymmetry": 0.37, "Vzz_axis": "at 57° to its shortest bond (to Se)", "isotope": "63Cu", "quadrupole_coupling_size_MHz": 9.38, "highest_NQR_line_MHz": 4.8}, "Nb": {"Vzz_1e21_V_per_m2": -2.76, "asymmetry": 0.18, "isotope": "93Nb", "quadrupole_coupling_size_MHz": 21.3, "highest_NQR_line_MHz": 3.55}, "Se1": {"Vzz_1e21_V_per_m2": 10.7, "asymmetry": 0.01}, "Se2": {"Vzz_1e21_V_per_m2": -3.93, "asymmetry": 0.74}, "Se3": {"Vzz_1e21_V_per_m2": 9.53, "asymmetry": 0.47}}}, "ground_state": {"method": "r²SCAN+rVV10", "program": "dft", "energy_above_hull_meV_per_atom": 0, "magnetic_order": "none"}, "notes_on_the_results": {"notes": ["By Löwdin's projections, Cu1's d orbitals hold 9.73 electrons, and dxy + dx²−y² − (dxz + dyz)/2 − dz² is +0.03, with z along the axis of Vzz; Cu2's d orbitals hold 9.73 electrons, and dxy + dx²−y² − (dxz + dyz)/2 − dz² is +0.02, with z along the axis of Vzz. These counts move charge from anions to cations, so they compare only between sites with like neighbours, and to about 0.03 electron. A positive imbalance makes Vzz more positive, but uneven p orbitals, which aren't counted, often outweigh it.", "Where the asymmetry is near 1, Vzz's sign and axis say little."]}, "run_times": {"this_property": ["r²SCAN+rVV10 single point with electric field gradients (16 atoms, 120 k-points): 24 s on 16 vCPUs (AMD EPYC).", "r²SCAN+rVV10 single point (16 atoms, 120 k-points): 33 s on 16 vCPUs (AMD EPYC).", "Together these used 15 vCPU-minutes."]}}